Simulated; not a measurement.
{"formula": "Na2CaP2O7", "space_group": "P-1", "property": "surface energy and band edges", "of": {"face": "(0 0 1)", "termination": "half a plane of O, with Na at 0.14 Å beneath it as cut"}, "method": {"name": "r²SCAN on a slab", "program": "dft"}, "notes": ["The cut leaves half of one plane on each side, and a face that ends in a whole plane can have very different values.", "The cut breaks 15.7 Na–O (2.28 to 2.94 Å) and 5.2 Ca–O (2.34 Å) bonds per nm², for the two new faces together.", "The slab is bare and stoichiometric. A learned potential (PET-OMat) chose its cut and starting positions, from which r²SCAN relaxed it.", "The remaining notes are on the crystal's structure and ground state.", "The gap in r²SCAN is typically 20 to 30% too narrow, by our tests."], "caution": "Some of these results are doubtful; see the notes after them.", "values": {"surface_energy_J_per_m2": null, "ionisation_energy_eV": null, "electron_affinity_eV": null}, "structure": {"cell": {"a": 5.393, "b": 7.084, "c": 8.847, "alpha": 68.86, "beta": 89.38, "gamma": 89.13}, "sites": [["Na", "2i", 0.2366, 0.3695, 0.0524], ["Na", "2i", 0.27, 0.2948, 0.4844], ["Ca", "2i", 0.2339, 0.7499, 0.2172], ["P", "2i", 0.2474, 0.6179, 0.6727], ["P", "2i", 0.2914, 0.9286, 0.8102], ["O", "2i", 0.0113, 0.4473, 0.2618], ["O", "2i", 0.1592, 0.1323, 0.7488], ["O", "2i", 0.1656, 0.7695, 0.9535], ["O", "2i", 0.2722, 0.8531, 0.6563], ["O", "2i", 0.2825, 0.6294, 0.4989], ["O", "2i", 0.4329, 0.0546, 0.1639], ["O", "2i", 0.4554, 0.5021, 0.7845]], "relaxed_in": "r²SCAN", "starting_structure": "a measured one from the Crystallography Open Database", "slab": {"atoms": 48, "thickness_A": 16.5, "surface_cell": {"a": 5.39, "b": 7.08, "gamma": 89.1}}}, "ground_state": {"method": "r²SCAN", "program": "dft", "energy_above_hull_meV_per_atom": 1, "magnetic_order": "none"}, "notes_on_the_results": {"notes": ["More than 3.5 Å below the face, neighbouring atoms move 0.5 Å against each other as the slab relaxes, so it may no longer be a piece of this crystal. So its figures are unreliable, and none is given as a value."], "on_the_method": {"known_error": "None applies, since it gives no value."}}, "run_times": {"this_property": ["The learned potential PET-OMat, first guess at the structure, which DFT may not use (24 atoms): 13 s on 4 vCPUs (AMD EPYC).", "The learned potential PET-OMat, screening and relaxations of candidate slabs, 4 runs (at most 128 atoms): from 3.4 min (1 face) to 20 min (16 faces) on 16 vCPUs (Intel Xeon), summing to 34 min.", "r²SCAN relaxation in a fixed cell, 6 runs (cell with vacuum): from 28 s (48 atoms, 9 k-points, 5 steps) to 51 s (72 atoms, 6 k-points, 10 steps) on 16 vCPUs (Intel Xeon), summing to 3.8 min.", "r²SCAN single point, 10 runs: from 6 s (24 atoms, 48 k-points) to 45 s (72 atoms, 12 k-points, cell with vacuum) on 16 vCPUs, summing to 3.6 min.", "r²SCAN single point (24 atoms, 36 k-points): 21 s on 4 vCPUs (Intel Xeon).", "r²SCAN single point with band energies, 2 runs (72 atoms, 12 k-points, cell with vacuum): 65 s (bands at 22 k-points) and 2.4 min (bands at 29 k-points) on 16 vCPUs (Intel Xeon).", "r²SCAN single point with band energies, 2 runs (24 atoms, bands at 1 k-point): 11 s (18 k-points) and 12 s (24 k-points) on 4 vCPUs (Intel Xeon).", "HSE06 single point with band energies (24 atoms, 18 k-points, bands at 3 k-points): 19 s on 16 vCPUs (Intel Xeon).", "HSE06 single point, 2 runs (48 atoms, 6 k-points, cell with vacuum): 89 to 91 s each on 16 vCPUs (Intel Xeon).", "Together these used 13 vCPU-hours.", "These runs were for 4 cuts of its faces together."]}}